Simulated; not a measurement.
{"material": "YAg on β-Ga₂O₃(100)", "family": "contacts to zinc oxide and gallium oxide", "design": {"semiconductor": "beta-Ga2O3", "face": "(100)", "contact": "YAg"}, "name": "YAg on β-Ga₂O₃(100)", "semiconductor": "beta-Ga2O3", "semiconductor_face": "(100)", "contact": "YAg", "contact_structure": "relaxed from COD 1509564", "contact_space_group": "Pm-3m", "spin": "none, so any magnetic order is left out", "terminating_element": null, "segregated_element": null, "method": "Periodic cells of alternating semiconductor and contact, each with two interfaces and its own orientation of the contact, which takes the strain. The learned potential PET-MAD chose each cell's endings and arrangement. The DFT code then relaxed all but the semiconductor's middle in r²SCAN (PAW, 480 eV). The potential searched the cell twice, on slabs with 6 and with 12 Å of the contact, and the first structure was kept unless the second was over 0.02 J/m² lower by that potential. A barrier joins r²SCAN's Fermi level to the bulk's HSE06 band edges through the electrostatic potential in that middle. It and the interface energy are means of the cell's two interfaces. The interface energy is against the bulk semiconductor and the strained contact, whose strain energy is the learned potential's, at the chemical potentials given, which are in the middle of any range that is left free, and against the pure element for any added atoms. That with no reservoir has each cell at the potentials that favour it least, of those that the two crystals allow. A relaxation has settled once its forces are under 0.12 eV/Å and the next step promises under 0.03 eV, or once they are under 0.35 eV/Å and two steps have gained under 0.03 eV.", "check_against_measurements": {"summary": "This method failed its comparison with measurements on such contacts. Against published electron barriers of 28 contacts on ZnO and β-Ga₂O₃, it was 0.57 eV off (root mean square), and 0.28 eV too low on average. The difference between two contacts was 0.75 eV off, which is worse than the 0.25 eV of predicting none, as it makes barriers vary with the metal far more than measured ones do. Compounds and interface energies are unchecked. That comparison came before the search was made to favour stoichiometric faces, and a rerun of most of its cases was still worse than predicting none. The calculated gaps of ZnO and β-Ga₂O₃ are only 2.50 and 4.19 eV, against a measured 3.35 (as quoted in Allen's thesis, University of Canterbury, 2008) and 4.88 (as quoted by Mock et al., Physical Review B 96, 245205, 2017), so hole barriers are probably too low. So these values are this method's, and aren't known to be a real contact's.", "properties": {}}, "notes": ["every interface is clean and at 0 K; the search lets the outer 3 to 4 Å of each crystal mix, which for a reactive metal can take up most or all of the contact, as that may be only 11 Å thick", "the search is short and can miss the lowest arrangement, and the barriers have no image lowering or band bending", "the k-mesh is shifted to leave out the zone's centre, so states at a band's very edge aren't sampled; a negative barrier means that the Fermi level lies in the band, and its size is rough"], "caution": "Some of these results are doubtful; see the notes after them.", "electron_barrier_eV": -0.16, "hole_barrier_eV": 4.35, "hse06_band_gap_eV": 4.19, "interface_energy_J_per_m2": -5.35, "interface_energy_with_no_reservoir_J_per_m2": -3.39, "values_are": "means over the cells", "cells_without_a_result": 0, "barrier_standard_error_eV": 0.27, "barrier_standard_error_is": "from the 0.27 eV by which such a contact's cells usually scatter", "chemical_potentials_against_the_elements_eV": {"Ga": -2.61, "O": -1.74, "Y": -0.34, "Ag": -0.34}, "cells": [{"contact_face": "(110)", "contact_strains_percent": [1.9, -6.8], "area_angstrom2": 70.6, "formula": "Ag24Ga69O113Y26", "electron_barrier_eV": -0.16, "hole_barrier_eV": 4.35, "interface_energy_J_per_m2": -5.35, "rough_electron_barriers_at_the_semiconductors_upper_and_lower_faces_from_the_field_in_its_middle_eV": [-0.34, 0.02], "k_mesh": [4, 2, 1], "largest_force_eV_per_angstrom": 0.101, "relaxation_settled": true, "thickest_mixed_layer_angstrom": 5.0, "contact_atoms": 50, "contact_atoms_over_3.6_angstrom_from_the_semiconductors": 20, "structure_from_the_learned_potential": {"lattice_angstrom": [[-6.077, 0.0, 0.0], [-3.038, -11.616, 0.0], [2.1, 4.242, 44.406]], "species": ["Ag", "Ag", "Y", "Ag", "Y", "Ga", "Ag", "Y", "Ag", "Ag", "Ag", "Y", "Ag", "O", "O", "O", "Y", "Y", "Y", "Y", "Ga", "O", "O", "O", "O", "O", "O", "Y", "Ga", "O", "O", "O", "O", "O", "Ga", "O", "Ga", "Ga", "O", "Ga", "O", "Ga", "Ga", "Ga", "Ga", "O", "O", "O", "O", "O", "O", "O", "O", "Ga", "Ga", "Ga", "Ga", "Ga", "Ga", "O", "O", "O", "Ga", "Ga", "O", "O", "O", "O", "O", "O", "O", "O", "O", "O", "O", "O", "O", "Ga", "Ga", "Ga", "Ga", "Ga", "Ga", "Ga", "Ga", "O", "O", "O", "O", "O", "O", "O", "O", "Ga", "Ga", "Ga", "Ga", "Ga", "Ga", "Ga", "Ga", "O", "O", "O", "O", "O", "O", "O", "O", "O", "O", "O", "O", "O", "O", "O", "O", "Ga", "Ga", "Ga", "Ga", "Ga", "Ga", "Ga", "Ga", "O", "O", "O", "O", "O", "O", "O", "O", "Ga", "Ga", "Ga", "Ga", "Ga", "Ga", "Ga", "Ga", "O", "O", "O", "O", "O", "O", "O", "O", "O", "O", "O", "O", "O", "O", "O", "Ga", "Ga", "O", "Ga", "Ga", "Ga", "Ga", "Ga", "Ga", "O", "O", "O", "O", "O", "O", "O", "O", "Ga", "Ga", "Ga", "Ga", "Ga", "O", "Ga", "Ga", "Ga", "O", "O", "O", "O", "O", "O", "O", "Y", "O", "O", "O", "Y", "Y", "Y", "O", "O", "O", "O", "Y", "O", "Y", "Y", "Ga", "Ag", "Ag", "Ga", "Ag", "Y", "Y", "Ag", "Ag", "Ag", "Ag", "Ag", "Y", "Ag", "Y", "Ag", "Y", "Ag", "Y", "Ag", "Y", "Ag", "Y", "Ag", "Y", "Ag", "Y", "Ag"], "cartesian_positions_angstrom": [[-1.691, -4.665, -18.764], [-0.709, -0.997, -18.542], [-3.447, -9.76, -18.661], [-3.225, -6.968, -17.572], [-6.229, -7.391, -18.318], [-4.762, -4.833, -17.84], [-6.444, -10.621, -18.249], [-3.136, -2.233, -17.285], [-5.922, -2.76, -16.713], [-7.736, -8.888, -16.293], [-5.445, -0.011, -16.304], [-1.492, -5.135, -15.768], [-4.844, -9.911, -15.928], [-2.48, -3.147, -15.429], [-3.021, -5.741, -14.195], [-6.035, -5.683, -14.205], [-4.439, -4.028, -14.235], [-4.547, -7.484, -14.175], [-1.523, -1.757, -13.808], [-7.564, -9.895, -13.514], [-4.561, -10.408, -13.284], [-3.126, -0.095, -13.278], [-6.014, -0.04, -13.234], [-5.874, -2.789, -12.982], [-2.9, -8.254, -12.872], [-3.23, -2.763, -12.871], [-6.209, -8.211, -12.852], [-7.568, -6.394, -12.737], [-4.576, -1.293, -12.795], [-4.563, -10.067, -11.264], [-1.511, -4.434, -11.142], [-7.587, -9.948, -11.132], [-1.504, -1.691, -11.121], [-4.562, -4.251, -11.056], [-6.094, -3.019, -10.94], [-4.583, -1.507, -10.945], [-3.019, -3.011, -10.927], [-3.06, -8.615, -10.883], [-4.551, -7.349, -10.922], [-6.05, -8.611, -10.873], [-7.598, -7.295, -10.73], [-1.514, -0.065, -10.168], [-7.597, -11.484, -10.004], [-4.554, -5.764, -9.989], [-1.516, -5.71, -9.737], [-6.03, -11.543, -9.092], [-3.084, -11.529, -9.085], [-6.099, -2.956, -9.005], [-3.018, -2.948, -9.006], [-3.052, -8.758, -8.969], [-6.059, -8.76, -8.965], [-3.096, -5.699, -8.907], [-6.013, -5.71, -8.906], [-4.56, -2.912, -7.938], [-7.595, -8.699, -7.907], [-4.554, -8.706, -7.876], [-1.518, -2.891, -7.888], [-3.032, -0.058, -7.076], [-0.006, -0.057, -7.074], [-4.557, -1.263, -7.142], [-1.518, -1.27, -7.067], [-7.594, -7.077, -7.07], [-3.055, -5.88, -6.985], [-6.057, -5.882, -6.984], [-4.554, -7.111, -6.982], [-7.594, -10.284, -6.949], [-4.556, -10.284, -6.91], [-1.518, -4.465, -6.906], [-4.556, -4.45, -6.886], [-3.029, -11.474, -5.096], [-6.086, -11.474, -5.096], [-6.08, -5.658, -5.06], [-3.034, -5.658, -5.06], [-3.038, -8.846, -4.931], [-6.076, -8.846, -4.931], [-6.076, -3.038, -4.931], [-3.038, -3.038, -4.931], [-7.596, -10.055, -4.864], [-4.557, -10.055, -4.864], [-4.557, -4.247, -4.864], [-1.519, -4.247, -4.864], [-6.076, -1.428, -4.054], [-3.038, -1.428, -4.054], [-6.076, -7.236, -4.054], [-3.038, -7.236, -4.054], [-4.557, -1.385, -3.02], [-1.519, -1.385, -3.02], [-4.557, -7.193, -3.02], [-7.596, -7.193, -3.02], [-7.596, -10.19, -2.931], [-4.557, -10.19, -2.931], [-4.557, -4.382, -2.931], [-1.519, -4.382, -2.931], [-6.076, -10.147, -1.897], [-3.038, -10.147, -1.897], [-3.038, -4.339, -1.897], [-6.076, -4.339, -1.897], [-4.557, -1.52, -1.087], [-1.519, -1.52, -1.087], [-4.557, -7.328, -1.087], [-7.596, -7.328, -1.087], [-3.038, -2.729, -1.02], [-6.076, -2.729, -1.02], [-3.038, -8.537, -1.02], [-6.076, -8.537, -1.02], [-3.038, -0.118, -0.913], [-6.076, -0.118, -0.913], [-3.038, -5.926, -0.913], [-6.076, -5.926, -0.913], [-4.557, -1.303, 0.913], [-1.519, -1.303, 0.913], [-4.557, -7.111, 0.913], [-7.596, -7.111, 0.913], [-7.596, -10.308, 1.02], [-4.557, -10.308, 1.02], [-4.557, -4.5, 1.02], [-1.519, -4.5, 1.02], [-6.076, -11.517, 1.087], [-3.038, -11.517, 1.087], [-3.038, -5.709, 1.087], [-6.076, -5.709, 1.087], [-4.557, -2.89, 1.897], [-1.519, -2.89, 1.897], [-4.557, -8.698, 1.897], [-7.596, -8.698, 1.897], [-3.038, -2.847, 2.931], [-6.076, -2.847, 2.931], [-3.038, -8.655, 2.931], [-6.076, -8.655, 2.931], [-3.038, -0.036, 3.02], [-6.076, -0.036, 3.02], [-3.038, -5.844, 3.02], [-6.076, -5.844, 3.02], [-4.557, -11.61, 4.054], [-7.596, -11.61, 4.054], [-1.519, -5.802, 4.054], [-4.557, -5.802, 4.054], [-3.038, -2.982, 4.864], [-6.076, -2.982, 4.864], [-3.038, -8.79, 4.864], [-6.076, -8.79, 4.864], [-1.519, -4.192, 4.931], [-4.557, -4.192, 4.931], [-7.596, -10.0, 4.931], [-4.557, -10.0, 4.931], [-1.519, -1.559, 5.101], [-4.556, -1.559, 5.1], [-7.597, -7.395, 5.076], [-4.555, -7.394, 5.077], [-6.078, -2.744, 6.904], [-3.038, -2.739, 6.908], [-6.076, -8.588, 6.957], [-3.039, -8.586, 6.971], [-6.078, -5.979, 6.962], [-3.039, -5.994, 6.993], [-6.078, -0.146, 7.122], [-7.591, -7.2, 7.02], [-4.564, -7.2, 7.021], [-3.039, -0.166, 7.149], [-4.567, -1.345, 7.062], [-1.512, -1.345, 7.063], [-3.037, -4.358, 7.747], [-6.077, -4.361, 7.759], [-6.076, -10.146, 7.963], [-3.038, -10.145, 7.984], [-1.523, -4.336, 8.837], [-7.571, -7.196, 9.0], [-4.585, -7.202, 9.005], [-4.553, -4.338, 8.836], [-7.59, -10.147, 9.052], [-4.564, -10.143, 9.056], [-4.58, -1.55, 9.091], [-1.501, -1.545, 9.093], [-3.038, -7.18, 9.939], [-3.041, -1.374, 10.036], [-6.08, -7.306, 10.033], [-6.077, -1.458, 10.138], [-1.528, -4.326, 10.678], [-3.027, -8.767, 10.938], [-4.631, -10.16, 11.001], [-7.529, -10.164, 11.0], [-4.549, -4.318, 10.678], [-3.039, -5.599, 11.032], [-6.089, -8.796, 11.086], [-3.036, -3.021, 11.15], [-6.075, -5.672, 11.087], [-6.086, -3.134, 11.091], [-6.082, -11.501, 11.111], [-3.038, -11.526, 11.206], [-3.02, -8.317, 13.064], [-4.526, -9.966, 12.983], [-7.619, -9.976, 13.056], [-4.47, -4.309, 14.129], [-3.049, -2.665, 13.462], [-6.051, -5.696, 13.378], [-3.022, -11.583, 13.592], [-4.584, -7.166, 14.017], [-7.541, -7.148, 13.991], [-4.778, -1.614, 14.041], [-1.53, -4.267, 14.136], [-6.035, -9.036, 14.353], [-1.469, -1.467, 14.376], [-3.014, -5.721, 15.073], [-6.02, -2.923, 15.27], [-1.92, -0.533, 16.092], [-3.436, -9.823, 16.209], [-6.408, -5.742, 16.73], [-8.726, -12.083, 17.464], [-3.717, -2.214, 17.411], [-4.404, -7.442, 18.001], [-6.079, -10.864, 18.342], [-2.589, -4.858, 18.009], [-7.389, -8.215, 17.288], [-1.109, -2.428, 18.346], [-5.229, -4.342, 18.662], [-2.881, -9.8, 18.928], [-4.83, -9.07, 21.085], [-7.8, -9.472, 21.47], [-7.338, -6.625, 20.219], [-4.21, -6.068, 20.768], [-3.26, -3.073, 20.537], [-6.412, -3.506, 21.035], [-9.033, -12.195, 20.613], [-5.921, -11.842, 21.46], [-3.337, -7.734, 23.605], [-6.457, -7.481, 23.229], [-5.082, -4.793, 23.286], [-2.1, -5.014, 22.74], [-1.544, -2.086, 23.841], [-4.623, -1.777, 23.154], [-6.568, -10.521, 24.113], [-3.564, -10.819, 23.283]]}, "structure_relaxed_in_r2scan": {"lattice_angstrom": [[-6.077, 0.0, 0.0], [-3.038, -11.616, 0.0], [2.168, 4.212, 44.37]], "species": ["Ag", "Ag", "Y", "Ag", "Y", "Ga", "Ag", "Y", "Ag", "Ag", "Ag", "Y", "Ag", "O", "O", "O", "Y", "Y", "Y", "Y", "Ga", "O", "O", "O", "O", "O", "O", "Y", "Ga", "O", "O", "O", "O", "O", "Ga", "O", "Ga", "Ga", "O", "Ga", "O", "Ga", "Ga", "Ga", "Ga", "O", "O", "O", "O", "O", "O", "O", "O", "Ga", "Ga", "Ga", "Ga", "Ga", "Ga", "O", "O", "O", "Ga", "Ga", "O", "O", "O", "O", "O", "O", "O", "O", "O", "O", "O", "O", "O", "Ga", "Ga", "Ga", "Ga", "Ga", "Ga", "Ga", "Ga", "O", "O", "O", "O", "O", "O", "O", "O", "Ga", "Ga", "Ga", "Ga", "Ga", "Ga", "Ga", "Ga", "O", "O", "O", "O", "O", "O", "O", "O", "O", "O", "O", "O", "O", "O", "O", "O", "Ga", "Ga", "Ga", "Ga", "Ga", "Ga", "Ga", "Ga", "O", "O", "O", "O", "O", "O", "O", "O", "Ga", "Ga", "Ga", "Ga", "Ga", "Ga", "Ga", "Ga", "O", "O", "O", "O", "O", "O", "O", "O", "O", "O", "O", "O", "O", "O", "O", "Ga", "Ga", "O", "Ga", "Ga", "Ga", "Ga", "Ga", "Ga", "O", "O", "O", "O", "O", "O", "O", "O", "Ga", "Ga", "Ga", "Ga", "Ga", "O", "Ga", "Ga", "Ga", "O", "O", "O", "O", "O", "O", "O", "Y", "O", "O", "O", "Y", "Y", "Y", "O", "O", "O", "O", "Y", "O", "Y", "Y", "Ga", "Ag", "Ag", "Ga", "Ag", "Y", "Y", "Ag", "Ag", "Ag", "Ag", "Ag", "Y", "Ag", "Y", "Ag", "Y", "Ag", "Y", "Ag", "Y", "Ag", "Y", "Ag", "Y", "Ag", "Y", "Ag"], "cartesian_positions_angstrom": [[-1.716, -4.652, -18.794], [-0.717, -1.006, -18.52], [-3.563, -9.76, -18.636], [-3.237, -6.913, -17.63], [-6.255, -7.418, -18.294], [-4.922, -4.848, -17.796], [-6.575, -10.621, -18.26], [-3.174, -2.255, -17.333], [-5.932, -2.711, -16.61], [-7.846, -8.835, -16.252], [-5.494, 0.022, -16.277], [-1.442, -5.148, -15.793], [-4.938, -9.926, -15.969], [-2.537, -3.167, -15.462], [-3.008, -5.766, -14.197], [-5.998, -5.701, -14.168], [-4.414, -4.04, -14.238], [-4.526, -7.497, -14.272], [-1.508, -1.783, -13.899], [-7.521, -9.91, -13.586], [-4.525, -10.41, -13.288], [-3.127, -0.121, -13.282], [-6.017, -0.034, -13.188], [-5.891, -2.792, -12.928], [-2.903, -8.296, -12.859], [-3.201, -2.775, -12.857], [-6.179, -8.231, -12.835], [-7.554, -6.446, -12.79], [-4.577, -1.304, -12.828], [-4.552, -10.051, -11.186], [-1.511, -4.41, -11.113], [-7.572, -9.939, -11.093], [-1.506, -1.685, -11.027], [-4.552, -4.236, -10.989], [-6.095, -3.004, -10.951], [-4.564, -1.502, -10.943], [-3.012, -2.988, -10.933], [-3.048, -8.623, -10.905], [-4.54, -7.355, -10.86], [-6.037, -8.616, -10.891], [-7.591, -7.292, -10.73], [-1.509, -0.046, -10.136], [-7.589, -11.483, -10.02], [-4.55, -5.763, -9.961], [-1.514, -5.709, -9.766], [-6.039, -11.545, -9.051], [-3.061, -11.538, -9.048], [-6.09, -2.95, -8.974], [-3.02, -2.943, -8.971], [-3.038, -8.749, -8.945], [-6.059, -8.746, -8.94], [-3.076, -5.712, -8.878], [-6.027, -5.72, -8.88], [-4.557, -2.908, -7.932], [-7.589, -8.694, -7.905], [-4.548, -8.702, -7.885], [-1.515, -2.887, -7.893], [-3.032, -0.062, -7.082], [-0.0, -0.061, -7.08], [-4.555, -1.275, -7.072], [-1.516, -1.273, -7.026], [-7.592, -7.093, -6.995], [-3.048, -5.887, -6.981], [-6.059, -5.888, -6.982], [-4.552, -7.116, -6.944], [-7.592, -10.279, -6.906], [-4.554, -10.28, -6.884], [-1.517, -4.461, -6.867], [-4.556, -4.454, -6.854], [-3.03, -11.465, -5.063], [-6.08, -11.466, -5.063], [-6.078, -5.651, -5.03], [-3.034, -5.651, -5.029], [-3.038, -8.846, -4.931], [-6.076, -8.846, -4.931], [-6.076, -3.038, -4.931], [-3.038, -3.038, -4.931], [-7.596, -10.055, -4.864], [-4.557, -10.055, -4.864], [-4.557, -4.247, -4.864], [-1.519, -4.247, -4.864], [-6.076, -1.428, -4.054], [-3.038, -1.428, -4.054], [-6.076, -7.236, -4.054], [-3.038, -7.236, -4.054], [-4.557, -1.385, -3.02], [-1.519, -1.385, -3.02], [-4.557, -7.193, -3.02], [-7.596, -7.193, -3.02], [-7.596, -10.19, -2.931], [-4.557, -10.19, -2.931], [-4.557, -4.382, -2.931], [-1.519, -4.382, -2.931], [-6.076, -10.147, -1.897], [-3.038, -10.147, -1.897], [-3.038, -4.339, -1.897], [-6.076, -4.339, -1.897], [-4.557, -1.52, -1.087], [-1.519, -1.52, -1.087], [-4.557, -7.328, -1.087], [-7.596, -7.328, -1.087], [-3.038, -2.729, -1.02], [-6.076, -2.729, -1.02], [-3.038, -8.537, -1.02], [-6.076, -8.537, -1.02], [-3.038, -0.118, -0.913], [-6.076, -0.118, -0.913], [-3.038, -5.926, -0.913], [-6.076, -5.926, -0.913], [-4.557, -1.303, 0.913], [-1.519, -1.303, 0.913], [-4.557, -7.111, 0.913], [-7.596, -7.111, 0.913], [-7.596, -10.308, 1.02], [-4.557, -10.308, 1.02], [-4.557, -4.5, 1.02], [-1.519, -4.5, 1.02], [-6.076, -11.517, 1.087], [-3.038, -11.517, 1.087], [-3.038, -5.709, 1.087], [-6.076, -5.709, 1.087], [-4.557, -2.89, 1.897], [-1.519, -2.89, 1.897], [-4.557, -8.698, 1.897], [-7.596, -8.698, 1.897], [-3.038, -2.847, 2.931], [-6.076, -2.847, 2.931], [-3.038, -8.655, 2.931], [-6.076, -8.655, 2.931], [-3.038, -0.036, 3.02], [-6.076, -0.036, 3.02], [-3.038, -5.844, 3.02], [-6.076, -5.844, 3.02], [-4.557, -11.61, 4.054], [-7.596, -11.61, 4.054], [-1.519, -5.802, 4.054], [-4.557, -5.802, 4.054], [-3.038, -2.982, 4.864], [-6.076, -2.982, 4.864], [-3.038, -8.79, 4.864], [-6.076, -8.79, 4.864], [-1.519, -4.192, 4.931], [-4.557, -4.192, 4.931], [-7.596, -10.0, 4.931], [-4.557, -10.0, 4.931], [-1.518, -1.572, 5.053], [-4.557, -1.572, 5.053], [-7.596, -7.399, 5.032], [-4.556, -7.399, 5.032], [-6.076, -2.75, 6.867], [-3.038, -2.749, 6.868], [-6.075, -8.591, 6.894], [-3.038, -8.589, 6.902], [-6.076, -5.968, 6.913], [-3.038, -5.981, 6.931], [-6.076, -0.137, 7.029], [-7.589, -7.19, 7.018], [-4.562, -7.19, 7.019], [-3.037, -0.149, 7.041], [-4.562, -1.341, 7.067], [-1.513, -1.342, 7.067], [-3.038, -4.363, 7.77], [-6.076, -4.362, 7.782], [-6.073, -10.156, 7.941], [-3.037, -10.154, 7.952], [-1.524, -4.34, 8.836], [-7.572, -7.231, 8.955], [-4.576, -7.235, 8.957], [-4.552, -4.34, 8.836], [-7.591, -10.155, 8.991], [-4.558, -10.153, 8.997], [-4.57, -1.508, 9.036], [-1.503, -1.505, 9.036], [-3.035, -7.2, 9.941], [-3.037, -1.406, 10.044], [-6.075, -7.298, 10.023], [-6.074, -1.469, 10.113], [-1.527, -4.343, 10.716], [-3.026, -8.822, 10.893], [-4.623, -10.173, 10.992], [-7.525, -10.173, 10.982], [-4.549, -4.337, 10.716], [-3.038, -5.634, 11.019], [-6.081, -8.824, 11.026], [-3.035, -2.993, 11.151], [-6.073, -5.704, 11.084], [-6.081, -3.121, 11.05], [-6.076, -11.484, 11.045], [-3.031, -11.516, 11.163], [-3.027, -8.325, 13.032], [-4.519, -9.985, 12.981], [-7.612, -9.983, 13.028], [-4.458, -4.343, 14.184], [-3.028, -2.727, 13.481], [-6.066, -5.684, 13.396], [-2.991, -11.613, 13.562], [-4.609, -7.196, 13.971], [-7.544, -7.174, 13.978], [-4.761, -1.648, 14.012], [-1.524, -4.298, 14.235], [-6.044, -9.019, 14.347], [-1.452, -1.482, 14.364], [-3.038, -5.791, 15.101], [-5.986, -2.922, 15.282], [-1.928, -0.543, 16.051], [-3.416, -9.796, 16.173], [-6.383, -5.756, 16.726], [-8.714, -12.066, 17.409], [-3.718, -2.213, 17.408], [-4.377, -7.381, 18.073], [-6.049, -10.834, 18.255], [-2.545, -4.82, 18.046], [-7.393, -8.186, 17.278], [-1.144, -2.353, 18.374], [-5.226, -4.301, 18.641], [-2.888, -9.774, 18.909], [-4.884, -9.071, 21.054], [-7.832, -9.448, 21.464], [-7.383, -6.57, 20.315], [-4.268, -6.061, 20.851], [-3.266, -3.042, 20.566], [-6.407, -3.498, 21.018], [-9.065, -12.173, 20.556], [-5.956, -11.806, 21.383], [-3.34, -7.718, 23.578], [-6.443, -7.457, 23.222], [-5.16, -4.731, 23.304], [-2.163, -4.978, 22.77], [-1.532, -2.076, 23.781], [-4.595, -1.724, 23.144], [-6.55, -10.492, 24.08], [-3.569, -10.815, 23.26]]}}], "notes_on_the_results": {"known_limit": "This design's search didn't favour stoichiometric faces.", "notes": ["in cell 1 one or more of the contact's atoms have at least four O neighbours, as in their oxide, which the mixed layer's thickness can miss; the barrier is that of this reacted interface", "in cell 1 the two interfaces together hold much more O than the semiconductor's formula gives, as the search could add and remove atoms; a real contact with less O to draw on could have another barrier", "at electron barriers under 0.31 eV the Fermi level is inside r²SCAN's own conduction band, whose electrons may hold the barrier up", "in its cell the two crystals have mixed, so the interface isn't abrupt: the barrier there is that of the mixed layer found, and not of the contact's own crystal and face, and the interface energy includes the heat of that reaction, as far as this thin cell and short search let it go", "the search could add or remove atoms at the chemical potentials given, as if from a reservoir, and the interface energy includes what that gained; had the two crystals been their only source, with pure elements left over, the same cells would give −3.39 J/m², or less if those elements reacted in turn", "in cell 1 the thin contact has sheared, changed its structure or lost its order, as most atoms in its middle have left its crystal's sites, and the interface energy includes what that gained", "the valence edge is the highest level on the k-mesh, without spin–orbit coupling, so the gap and the hole barrier may be a little over this method's converged values"]}, "run_times": ["structure search with the learned potential PET-MAD, 2 runs (228 to 232 atoms): 787 to 948 s each on 16 vCPUs (AMD EPYC).", "r²SCAN relaxation (232 atoms): 430 s on 16 vCPUs (AMD EPYC).", "r²SCAN single point (232 atoms): 829 s on 16 vCPUs (AMD EPYC).", "structure search with the learned potential PET-MAD (227 atoms): 1,096 s on 16 vCPUs (Intel Xeon)."]}